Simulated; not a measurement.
{"formula": "Lu5Rh3", "space_group": "P6_3/mcm", "property": "Bader charges", "method": {"name": "r²SCAN, with Bader's analysis of the density", "program": "our DFT code", "known_error": "In our tests on over 100 crystals, our DFT code's and VASP's mean charges of an element differed by 0.01 e in the median, and by about 0.3 e at most, in perchlorates, where our DFT code's match a calculation with all the electrons."}, "notes": ["Sites are numbered by element in the order of the structure's list, and are given only where an element's atoms differ by 0.05 e or more.", "A Bader charge is not an oxidation state: in a salt it's usually smaller, and in an alloy it also counts how the atoms share the space.", "Our own script averages the atoms' charges, and gives any maximum of the density on a bond between two like atoms of a non-metal or metalloid to those atoms.", "Electrons between the atoms, as in an electride, count as an atom's unless the density has a maximum there.", "The remaining notes are on the crystal's structure and ground state.", "A real form can lie above another if it is made at high pressure or temperature. DFT can also misrank two forms, as r²SCAN puts rutile above anatase, and hcp Co above bcc."], "caution": "The crystal's structure or ground state is in some doubt; see the notes after the results.", "values": {"mean_charges_e": {"Lu": 1.33, "Rh": -2.22}, "charges_of_unlike_sites_e": {"Lu1": 1.37, "Lu2": 1.3}, "mean_basin_volumes_Å3": {"Lu": 17.0, "Rh": 29.0}}, "structure": {"cell": {"a": 8.081, "c": 6.078}, "sites": [["Lu", "4d", "1/3", "2/3", 0], ["Lu", "6g", 0.2518, 0, 0.25], ["Rh", "6g", 0.6018, 0, 0.25]], "relaxed_in": "r²SCAN", "starting_structure": "a calculated one from the Materials Project"}, "ground_state": {"method": "r²SCAN", "program": "our DFT code", "energy_above_hull_meV_per_atom": 26, "magnetic_order": "ferromagnetic", "kind_of_order_is_decided_in_this_method": false}, "notes_on_the_results": {"notes": ["The remaining notes are on the crystal's structure and ground state.", "The crystal lies 26 meV per atom above another structure of this formula, one built by analogy in space group P4/ncc.", "The magnetic order is undecided, since the lowest states are too close to rank with confidence. DFT often gives a metal weak moments that the real one lacks, so this one's may not be real."]}, "run_times": {"this_property": ["Our DFT code, r²SCAN single point with Bader charges (16 atoms, 288 k-points, spin-polarised): 72 s on 16 vCPUs (AMD EPYC)."]}}